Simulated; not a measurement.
{"formula": "Cs2CuBr2Cl2", "space_group": "Cmce", "property": "refractive index and optical absorption", "method": {"name": "r²SCAN+rVV10 by independent particles, moved to HSE06's gap, without excitons, local fields, phonons or spin–orbit coupling", "program": "dft", "known_error": "We have no test on magnets, and in our tests on 54 other crystals with direct gaps over 1.2 eV, it missed the refractive index measured below the gap by 3% on average."}, "notes": ["In a magnet one shift for all transitions is crude, and those within an ion's own shell, which colour many such crystals, are missing.", "The onsets share the error of HSE06's gap. In our tests on 44 magnetic insulators of 3d metals, HSE06 missed the measured gap, mostly an edge of absorption, by 0.7 eV on average, and was usually too wide.", "Coordinates of k are in the reciprocal axes of the conventional cell.", "The remaining notes are on the crystal's structure and ground state.", "Without a U, the gap in r²SCAN+rVV10 of a compound with moments on an open d shell can be several times too narrow.", "r²SCAN+rVV10 can choose the wrong magnetic order, or give one to a crystal that really has none."], "caution": "The crystal's structure or ground state is in some doubt; see the notes after the results.", "values": {"refractive_index_at_long_wavelengths": 1.83, "electronic_permittivity": 3.35, "refractive_index_at_589_nm": 1.95, "refractive_index_at_589_nm_by_polarisation": {"along a": 1.99, "along b": 1.93, "along c": 1.93}, "birefringence_at_long_wavelengths": 0.074, "birefringence_at_589_nm": 0.066, "abbe_number": null, "onset_of_direct_absorption_at_1_per_μm_eV": 2.74, "onset_above_band_gap_eV": 0.25, "onset_of_direct_absorption_at_10_per_μm_eV": 2.78, "direct_absorption_at_589_nm_per_μm": 0, "efficiency_of_an_ideal_solar_cell_0.5_μm_thick_by_direct_absorption_percent": 6.9}, "structure": {"cell": {"a": 16.803, "b": 7.388, "c": 7.388}, "sites": [["Cs", "8d", 0.364, 0, 0], ["Cu", "4a", 0, 0, 0], ["Br", "8d", 0.1493, 0, 0], ["Cl", "8f", 0, 0.2161, 0.2161]], "relaxed_in": "r²SCAN+rVV10", "starting_structure": "a calculated one, made by putting other elements into a structure from the Materials Project or the Crystallography Open Database and relaxing it with the learned potential PET-OMat"}, "ground_state": {"method": "r²SCAN+rVV10", "program": "dft", "energy_above_hull_meV_per_atom": 0, "magnetic_order": "ferromagnetic", "kind_of_order_is_decided_in_this_method": false}, "notes_on_the_results": {"notes": ["Every transition is moved up by 1.20 eV, which makes the least direct gap 2.74 eV, as in HSE06. The band gap in HSE06 is 2.49 eV, and without a phonon or the flip of a spin nothing is absorbed between the two.", "The transition across r²SCAN+rVV10's least direct gap, at a point near k = (0, 0.59, 0), is weak: its Kane energy 2|p|²/m is 0.26 eV, as a mean over polarisations (0.08 along a, 0.00 along b and 0.70 along c). That is summed over the 2 transitions within about 0.03 eV of the lowest. No transition at that point up to 3.0 eV higher has a mean Kane energy of 1 eV. But absorption is strong just above that gap, so the transition across the least direct gap doesn't describe the edge.", "The polarisations' onsets lie close together: their spread, from where one reaches 1 per μm to where all do, is 0.01 eV.", "Up to 10 eV, the mean ε₂, smoothed by 0.1 eV, has 6 peaks, of which the lowest in energy and the most prominent are 2.7 at 2.9 eV, 2.2 at 3.3 eV, 1.6 at 4.8 eV and 2.7 at 7.9 eV.", "The mean index rises by 0.2056 from 656 to 486 nm, for an Abbe number of 4.6, which doesn't count, since the crystal absorbs at or near those wavelengths.", "Sunlight (AM1.5G) offers 6.3 mA/cm² above the band gap of 2.49 eV, of which a film 500 nm thick on a mirror, with no reflection at its front, absorbs 3.4 by direct transitions. With only the radiative loss of a perfect absorber with that gap, a film's efficiency would be 6.9%.", "The remaining notes are on the crystal's structure and ground state.", "The magnetic order is undecided, since the lowest states are too close to rank with confidence."]}, "run_times": {"this_property": ["HSE06 single point with band energies (14 atoms, 3×3×3 k-mesh, bands at 10 k-points, spin-polarised): 41 s on 16 vCPUs (AMD EPYC).", "r²SCAN+rVV10 single point with independent-particle optics (14 atoms, 96 k-points, 48-point k-mesh for the optics, 146 bands, k·p interpolation between the k-points, spin-polarised): 34 s on 16 vCPUs (AMD EPYC).", "r²SCAN+rVV10 single point with independent-particle optics (14 atoms, 96 k-points, 1 k-point for the optics, 28 empty bands, spin-polarised): 34 s on 16 vCPUs (AMD EPYC).", "Together these used 29 vCPU-minutes."]}}